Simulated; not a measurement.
{"formula": "Ba7Al10", "space_group": "R-3m", "property": "magnetic moments under pressure", "method": {"name": "r²SCAN, from cells of slightly less and more volume with the shape and atoms relaxed, at 0 K", "program": "dft", "known_error": "In our tests of r²SCAN on three strongly magnetic metals, the net moment's fall with pressure was within 12% of the measured one in two of them, but three times too small in YFe₂, and in 29 crystals whose d ln m/d ln V was 1 or more, another meta-GGA found no magnetic order in half, and typically differed by a factor of two in the rest."}, "caution": "The crystal's structure or ground state is in some doubt; see the notes after the results.", "values": {"log_moment_slope_with_log_volume": -0.26, "hydrostatic_bulk_modulus_GPa": 32.1}, "structure": {"cell": {"a": 6.06, "c": 49.345}, "sites": [["Ba", "3a", 0, 0, 0], ["Ba", "6c", 0, 0, 0.1399], ["Ba", "6c", 0, 0, 0.3707], ["Ba", "6c", 0, 0, 0.4468], ["Al", "6c", 0, 0, 0.2168], ["Al", "6c", 0, 0, 0.2985], ["Al", "18h", 0.1576, 0.8424, 0.9247]], "relaxed_in": "r²SCAN", "starting_structure": "a calculated one from the Materials Project"}, "ground_state": {"method": "r²SCAN", "program": "dft", "energy_above_hull_meV_per_atom": 0, "magnetic_order": "ferromagnetic"}, "notes_on_the_results": {"notes": ["With 2% less and more volume (steps of 0.02 in ln V), and the shape and atoms relaxed, in the same magnetic order, the pressure changes by +0.67 and −0.61 GPa, which is a bulk modulus of 32.1 GPa. Each 1% of volume changes a by 0.32% and c by 0.36%.", "The integral of the spin density's size, which is 0.05 μB per atom, changes by +0.51% when squeezed and by −0.52% when stretched, so d ln m/d ln V is −0.26. The net moment changes by +0.003 and −0.004 μB per formula unit.", "The remaining notes are on the crystal's structure and ground state.", "DFT often gives a metal weak moments that the real one lacks, so this one's may not be real."]}, "run_times": {"this_property": ["r²SCAN relaxation in a fixed cell, 5 runs (17 atoms, 169 k-points, spin-polarised): from 19 s (2 steps) to 41 s (3 steps) on 16 vCPUs (AMD EPYC), summing to 2.5 min."]}}